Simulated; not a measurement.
{"formula": "Bi2HgPuO8", "space_group": "Cmmm", "property": "magnetic ground state among collinear orders", "method": {"name": "r²SCAN", "program": "dft", "known_error": "On compounds of Ce, Yb and the actinides in our tests, it told rightly whether a magnet has a net moment or is an antiferromagnet in 29 of 41, and gave moments to 30 of 43 that have no magnetic order."}, "notes": ["The moments are spins alone, and a site's is that within a sphere whose radius is about 0.4 of its atom's shortest bond.", "A label such as O2 counts that element's sites, in the structure's order.", "The values with spin–orbit coupling rest on a further run, with no atom moved and the spins started along c. All the others leave it out. A small change in an actinide's spin doesn't show that the coupling matters little.", "A partly filled 5f shell has several states in r²SCAN, and a calculation can end in one that is up to 0.1 eV per atom above the lowest, with another gap and another ranking of the magnetic orders.", "The moments on plutonium are the spins alone, without the orbital moment, which opposes the spin and is usually as large or larger. The real moments on plutonium, and their order, may be quite different, or they may vanish.", "r²SCAN can give a metal moments that are too large, or that the real one lacks, and can choose the wrong order."], "caution": "Some of these results are doubtful; see the notes after them.", "structure": {"cell": {"a": 6.895, "b": 7.2, "c": 7.334}, "sites": [["Bi", "4k", 0, 0, 0.2494], ["Hg", "2b", 0.5, 0, 0], ["Pu", "2c", 0.5, 0, 0.5], ["O", "4g", 0.199, 0, 0], ["O", "4h", 0.1982, 0, 0.5], ["O", "8n", 0, 0.3129, 0.3037]], "relaxed_in": "r²SCAN", "starting_structure": "a calculated one from the Alexandria database"}, "values": {"magnetic_order": "antiferromagnetic", "kind_of_order_is_decided_in_this_method": true, "net_moment_μB_per_formula_unit": 0.0, "site_moments_μB": {"Pu": [1.28, -1.28], "O2": [0.08, -0.08], "O3": [0.07, -0.07]}, "with_spin_orbit": {"sizes_of_spin_moments_μB": {"Pu": 1.19}}, "without_it_on_the_same_k_points": {"sizes_of_spin_moments_μB": {"Pu": 1.3}}, "list_of_orders": [{"order": "the ground state's order (spins opposed in all of the Pu–Pu pairs at 4.99 Å and all at 7.33 Å)", "energy_meV_per_magnetic_atom": -9.8}, {"order": "spins opposed in all of the Pu–Pu pairs at 4.99 Å and none at 7.33 Å", "energy_meV_per_magnetic_atom": -5.8}, {"order": "spins opposed in half of the Pu–Pu pairs at 4.99 Å and all at 7.33 Å", "energy_meV_per_magnetic_atom": -5.6}, {"order": "spins opposed in half of the Pu–Pu pairs at 4.99 Å and none at 7.33 Å", "energy_meV_per_magnetic_atom": -0.8}, {"order": "parallel spins", "energy_meV_per_magnetic_atom": 0}]}, "ground_state": {"method": "r²SCAN", "program": "dft", "energy_above_hull_meV_per_atom": 86}, "notes_on_the_results": {"notes": ["By their coarse meshes of k-points, the list's energies can be several meV off.", "Spins are opposed in all of the Pu–Pu pairs at 4.98 Å and in none at 6.90 Å.", "This is the lowest state found from seven collinear starts. The list's distances and energies, per Pu, are from rougher runs with fewer k-points, on the structure relaxed from parallel spins. With the two compared states relaxed and with the full k-points, this state lies 8.4 meV per Pu below parallel spins. The list leaves out further states, from +1.9 up.", "r²SCAN puts the filled 5f levels of plutonium too high and the empty ones too low, which can close a gap. Such salts are usually insulators, so the real crystal may well have a gap."]}}